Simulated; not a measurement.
{"formula": "SrAgO2", "space_group": "C2/m", "property": "phonon spectrum", "method": {"name": "harmonic phonons by finite displacements in r²SCAN", "program": "The DFT code for the forces and phonopy 4.13 for the interpolation, with our own scripts for the force constants and sums", "known_error": "In our tests of r²SCAN on insulators without moments, the highest optical frequency at Γ, without any longitudinal shift, was typically 1.3% from the measured one (91 crystals) and the entropy at 298 K 1.2% (62), with nine in ten within about 6 and 4%, but one soft polar mode was 30% too low."}, "notes": ["The force constants are from frozen waves at 6 distinct wavevectors, on a superlattice that is at least 7 Å across.", "The LO–TO splitting is from Born charges and ε∞ found by perturbation theory with r²SCAN.", "The optical frequencies at Γ are without the shift of the longitudinal modes.", "On a superlattice under 10 Å across the displacements may be off by 5% or more, since it has few of the long waves on which they rest.", "The sums over the modes are given whether or not the crystal survives to each temperature, and leave out anharmonicity and thermal expansion.", "An instability between the calculated wavevectors could be missed, as could a weak one to a uniform strain.", "The Debye temperature is that of a Debye spectrum with the same mean frequency, and can lie far from the usual one, which rests on the sound waves.", "The dispersion's lines are in the reciprocal axes of the conventional cell, and run from Γ up to the wave that doubles the primitive cell. A point with * is interpolated, which is least sure for the lowest branches, and can make a real mode imaginary. At ζ = 0 the longitudinal modes have their shift for that direction. On a superlattice under 10 Å across, a low mode with * can be off by half or more, as one was in our test of HfVGe.", "Wavevectors q are in the reciprocal axes of the conventional cell. After ≡ comes the shortest equivalent one."], "structure": {"cell": {"a": 7.23, "b": 9.511, "c": 3.586, "beta": 90.76}, "sites": [["Ag", "2a", 0, 0, 0], ["Ag", "2b", 0, 0.5, 0], ["Sr", "4f", 0.25, 0.25, 0.5], ["O", "4g", 0, 0.2168, 0], ["O", "4i", 0.2488, 0, 0.2821]], "relaxed_in": "r²SCAN", "starting_structure": "a calculated one from the Materials Project"}, "values": {"has_imaginary_modes": false, "highest_frequency_cm-1": 571, "optical_frequencies_at_gamma_cm-1": [62, 84, 90, 95, 116, 133, 158, 196, 199, 280, 285, 288, 309, 342, 367, 374, 377, 442, 452, 470, 515], "highest_longitudinal_frequency_at_gamma_cm-1": 571, "frequencies_at_zone_boundary_cm-1": {"q = (1, 0, 1/2)": [42, 71, 73, 87, 95, 107, 122, 130, 144, 170, 196, 203, 308, 310, 314, 325, 360, 361, 379, 405, 424, 451, 462, 514], "q = (1/2, 1/2, 0)": [46, 58, 65, 70, 86, 95, 114, 134, 144, 145, 158, 184, 271, 304, 305, 323, 326, 363, 390, 403, 426, 454, 505, 532], "q = (1/2, 1/2, 1/2)": [50, 83, 85, 99, 112, 117, 125, 131, 139, 145, 187, 192, 294, 315, 324, 355, 355, 370, 391, 396, 404, 445, 492, 493], "q = (1, 0, 0) ≡ (0, 1, 0)": [55, 67, 69, 82, 90, 96, 108, 114, 146, 165, 168, 197, 248, 266, 285, 323, 359, 379, 380, 392, 426, 477, 487, 517], "q = (0, 0, 1/2)": [66, 73, 79, 90, 105, 124, 129, 133, 158, 165, 172, 200, 268, 294, 329, 346, 369, 370, 385, 396, 432, 440, 455, 518]}, "dispersion_cm-1": {"(ζ, 0, 0)": {"ζ = 0": [0, 0, 0, 62, 84, 90, 95, 127, 133, 158, 199, 203, 280, 285, 293, 309, 349, 367, 377, 380, 442, 452, 470, 571], "ζ = 1/4*": [31, 31, 50, 66, 84, 90, 92, 128, 135, 152, 189, 197, 281, 296, 299, 308, 346, 366, 377, 381, 433, 462, 482, 563], "ζ = 1/2*": [54, 55, 69, 82, 83, 92, 100, 123, 133, 154, 171, 188, 269, 304, 308, 318, 331, 365, 384, 397, 417, 472, 501, 542], "ζ = 3/4*": [62, 66, 74, 80, 88, 100, 106, 107, 148, 155, 166, 192, 255, 282, 292, 319, 361, 363, 383, 400, 416, 476, 504, 518], "ζ = 1": [55, 67, 69, 82, 90, 96, 108, 114, 146, 165, 168, 197, 248, 266, 285, 323, 359, 379, 380, 392, 426, 477, 487, 517]}, "(0, ζ, 0)": {"ζ = 0": [0, 0, 0, 62, 84, 91, 96, 116, 133, 162, 196, 213, 280, 285, 288, 309, 342, 374, 377, 378, 442, 470, 486, 515], "ζ = 1/4*": [18, 24, 44, 63, 85, 94, 96, 113, 132, 162, 192, 211, 273, 277, 298, 305, 346, 373, 375, 393, 439, 467, 485, 515], "ζ = 1/2*": [35, 45, 65, 75, 88, 96, 105, 107, 127, 165, 182, 206, 261, 272, 295, 311, 353, 376, 376, 404, 434, 459, 487, 516], "ζ = 3/4*": [49, 60, 67, 86, 90, 96, 100, 121, 132, 167, 171, 200, 251, 267, 288, 320, 358, 378, 381, 396, 428, 467, 490, 517], "ζ = 1": [55, 67, 69, 82, 90, 96, 108, 114, 146, 165, 168, 197, 248, 266, 285, 323, 359, 379, 380, 392, 426, 477, 487, 517]}, "(0, 0, ζ)": {"ζ = 0": [0, 0, 0, 77, 84, 90, 95, 116, 143, 158, 199, 202, 280, 285, 309, 318, 342, 367, 377, 433, 442, 452, 470, 518], "ζ = 1/8*": [25, 29, 47, 87, 88, 92, 106, 115, 146, 154, 195, 201, 284, 286, 306, 323, 347, 368, 377, 433, 434, 453, 466, 518], "ζ = 1/4*": [47, 52, 64, 96, 101, 109, 114, 126, 149, 159, 183, 197, 279, 300, 302, 333, 361, 370, 376, 417, 432, 453, 456, 518], "ζ = 3/8*": [65, 67, 68, 96, 106, 121, 122, 131, 156, 170, 172, 196, 272, 295, 320, 342, 369, 370, 380, 401, 431, 446, 454, 518], "ζ = 1/2": [66, 73, 79, 90, 105, 124, 129, 133, 158, 165, 172, 200, 268, 294, 329, 346, 369, 370, 385, 396, 432, 440, 455, 518]}}, "density_of_states": {"bin_width_cm-1": 40, "percent_of_modes": [1, 11, 16, 13, 9, 0, 2, 10, 7, 13, 6, 6, 5, 1, 0]}, "mean_frequency_cm-1": 250, "mean_frequency_by_element_cm-1": {"Ag": 143, "Sr": 137, "O": 359}, "debye_temperature_of_the_mean_frequency_K": 479, "widest_gap_cm-1": 32, "branch_groups": [{"branches": 12, "range_cm-1": [0, 213], "kinetic_energy_percent": {"Sr": 48, "Ag": 44}}, {"branches": 12, "range_cm-1": [245, 571], "kinetic_energy_percent": {"O": 92}}], "zero_point_energy_meV_per_atom": 46.4, "vibrational_free_energy_meV_per_atom": {"50 K": 46, "100 K": 43, "200 K": 28, "298 K": 4, "600 K": -110, "1000 K": -319}, "vibrational_entropy_J_per_K_mol_atoms": {"50 K": 3.1, "100 K": 9.0, "200 K": 19.5, "298 K": 27.6, "600 K": 43.6, "1000 K": 56.1}, "isochoric_heat_capacity_J_per_K_mol_atoms": {"50 K": 5.8, "100 K": 11.6, "200 K": 18.6, "298 K": 21.5, "600 K": 24.0, "1000 K": 24.6}, "isochoric_specific_heat_at_298_K_J_per_g_K": 0.379, "mean_on_site_force_constant_N_per_m": {"Ag": 219, "Sr": 112, "O": 131}, "rms_displacement_along_one_axis_at_298_K_Å": {"Ag": 0.099, "Sr": 0.09, "O": 0.099}, "rms_displacement_along_one_axis_at_0_K_Å": {"Ag": 0.041, "Sr": 0.041, "O": 0.06}, "rms_displacement_by_axis_at_298_K_Å": {"Ag": {"a": 0.087, "b": 0.092, "c": 0.115}, "Sr": {"a": 0.083, "b": 0.098, "c": 0.087}, "O": {"a": 0.093, "b": 0.092, "c": 0.11}}}, "ground_state": {"method": "r²SCAN", "program": "dft", "energy_above_hull_meV_per_atom": 14, "magnetic_order": "none"}, "notes_on_the_results": {"notes": ["The zone's boundary is listed only where a wave doubles the cell. The softest mode there has 81% of its kinetic energy on Ag and 13% on Sr, and moves the atoms mostly along c. Ag moves furthest.", "The remaining notes are on the crystal's structure and ground state.", "The crystal lies 14 meV per atom above another structure of this formula, one built by analogy with a form of CaAgO₂, in space group P4/mmm.", "At its size, the gap in r²SCAN is typically 20 to 40% too narrow, by our tests, and can be under half the real one."]}, "run_times": {"this_property": ["r²SCAN single point (8 atoms, 432 k-points): 72 s on 4 vCPUs (Intel Xeon).", "r²SCAN single point, 73 runs: from 10 s (8 atoms, 432 k-points) to 81 s (16 atoms, 216 k-points) on 16 vCPUs, summing to 43 min.", "r²SCAN DFPT permittivity and Born charges with their ground state (8 atoms, 216 k-points, 864-point k-mesh for the density and further k-points of its own for the field's response): 1.9 min on 16 vCPUs (Intel Xeon).", "phonopy, phonon spectrum and thermal properties from given force constants (8 atoms): 2 s on 4 vCPUs (AMD EPYC).", "phonopy, phonon density of states from given force constants (8 atoms): 2 s on 4 vCPUs (AMD EPYC).", "phonopy, phonon dispersion from given force constants (8 atoms): 1 s on 4 vCPUs (AMD EPYC).", "Together these used 12 vCPU-hours."]}}